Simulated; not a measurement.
{"formula": "CuRh2Te4", "space_group": "Fd-3m", "property": "relaxed structure and formation energy", "method": {"name": "r²SCAN", "program": "dft", "known_error": "On compounds other than oxides and halides in our tests, it missed measured formation enthalpies by 0.06 eV per atom and volumes by 1.6% on average. Its competing phases and elements may have used any of our builds. Put on one zero, their energies agreed within 0.13 meV per atom in nine of ten, but about one magnetic run in fifty ended in another state."}, "notes": ["A learned potential took the relaxation's first steps, and DFT finished it. No distortion of lower symmetry was looked for, except any that an order of spins or orbitals brings, so the crystal may be unstable against one.", "The values with spin–orbit coupling rest on a further run, with no atom moved. All the others leave it out.", "The hull is built from a list of measured and predicted phases of these elements, in the same method. Most of those were relaxed by a learned potential and then loosely by DFT, which in a few left the potential's cell as it was.", "In our tests the cohesive energies of 22 transition metals missed by 0.4 eV per atom on average, and a compound carries its elements' errors in proportion.", "The states at the Fermi level are averaged over about 0.1 eV.", "The formation energy is relative to fcc Cu, fcc Rh and trigonal Te.", "Our list of phases has no other structure of this formula, so none was compared."], "values": {"formation_energy_eV_per_atom": -0.402, "energy_above_hull_meV_per_atom": 1, "cohesive_energy_eV_per_atom": 3.81, "band_gap_eV": 0.0, "states_at_fermi_level_per_eV_per_atom": 0.46, "unenhanced_sommerfeld_coefficient_mJ_per_K2_per_mol_of_atoms": 1.09, "density_g_per_cm3": 7.73, "volume_Å3_per_atom": 23.94, "magnetic_order": "none", "formation_energy_with_spin_orbit_eV_per_atom": -0.402, "band_gap_with_spin_orbit_eV": 0.0, "states_at_fermi_level_with_spin_orbit_per_eV_per_atom": 0.36, "dimensions_of_bonding": 3, "is_polar": false, "nearest_neighbours_Å": {"Cu–Te": 2.57, "Rh–Te": 2.65}, "neighbours": {"Cu": "4 Te at 2.57 Å [CuTe₄ tetrahedron]", "Rh": "6 Te at 2.65 Å [RhTe₆ octahedron, angles 85 to 95°]", "Te": "1 Cu at 2.57 Å and 3 Rh at 2.65 Å"}, "shortest_distances_of_other_pairs_Å": {"Rh–Rh": 3.9}, "lowest_mixture_of_other_formulas": [{"formula": "RhTe2", "space_group": "C2/m", "share_of_atoms": 0.857, "formation_energy_eV_per_atom": -0.469, "structure_is_by_analogy": true}, {"formula": "Cu", "share_of_atoms": 0.143}], "energy_above_that_mixture_meV_per_atom": 1}, "structure": {"origin_choice": 2, "cell": {"a": 11.027}, "sites": [["Cu", "8a", 0.125, 0.125, 0.125], ["Rh", "16d", 0.5, 0.5, 0.5], ["Te", "32e", 0.2598, 0.2598, 0.2598]], "relaxed_in": "r²SCAN", "before_relaxation": {"source": "a calculated one, made by putting other elements into a structure from the Materials Project or the Crystallography Open Database and relaxing it with the learned potential PET-OMat", "space_group": "Fd-3m", "origin_choice": 2, "cell": {"a": 11.086}, "sites": [["Cu", "8a", 0.125, 0.125, 0.125], ["Rh", "16d", 0.5, 0.5, 0.5], ["Te", "32e", 0.2603, 0.2603, 0.2603]]}}, "notes_on_the_results": {"notes": ["Through its 4 Te, Cu shares corners with 12 Rh. Through its 6 Te, Rh shares edges with 6 Rh, and corners with 6 Cu.", "The RhTe₂ in the mixture lies 37 meV per atom below a measured form, which is in space group Pa-3 (COD 4124648).", "The relaxed crystal is itself among the listed phases, one built by analogy with a form of CuRh₂Se₄.", "No lower state came from starting with parallel spins."]}, "run_times": {"relaxation_and_ground_state": ["The learned potential PET-MAD, first guess at the structure, which DFT may not use (14 atoms): 14 s on 4 vCPUs (Intel Xeon).", "r²SCAN single point, 5 runs (14 atoms): from 5 s (5×5×5 k-mesh, light settings) to 17 s (5×5×5 k-mesh, spin-polarised, light settings) on 4 vCPUs (Intel Xeon), summing to 60 s.", "r²SCAN relaxation (14 atoms, 5×5×5 k-mesh, 5 steps): 19 s on 4 vCPUs (Intel Xeon 6975P-C).", "r²SCAN single point with band energies (14 atoms, 5×5×5 k-mesh, bands at 47 k-points): 52 s on 4 vCPUs (Intel Xeon Platinum 8259CL).", "r²SCAN single point with density of states (14 atoms, 4×4×4 k-mesh, 8×8×8 k-mesh for the density of states): 12 s on 4 vCPUs (AMD EPYC 9R45).", "r²SCAN+SOC single point with density of states (14 atoms, 4×4×4 k-mesh, 8×8×8 k-mesh for the density of states): 52 s on 4 vCPUs (Intel Xeon 6975P-C).", "Together these used 14 vCPU-minutes."]}}